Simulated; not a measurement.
{"formula": "Ca2Ni4PtGe3", "space_group": "P-4m2", "property": "band gap", "method": {"name": "HSE06, without phonons or spin–orbit coupling", "program": "dft", "known_error": "In our tests HSE06 closed several narrow gaps, of up to 0.3 eV, and an optical one of 0.75 eV. A zero can also be false where the real crystal has a lower symmetry."}, "values": {"band_gap_eV": 0.0, "band_gap_with_spin_orbit_eV": null}, "structure": {"cell": {"a": 4.05, "c": 9.879}, "sites": [["Ca", "2g", 0, 0.5, 0.2502], ["Ni", "1a", 0, 0, 0], ["Ni", "1b", 0.5, 0.5, 0], ["Ni", "2g", 0, 0.5, 0.6412], ["Pt", "1c", 0.5, 0.5, 0.5], ["Ge", "1d", 0, 0, 0.5], ["Ge", "2g", 0, 0.5, 0.8766]], "relaxed_in": "r²SCAN", "starting_structure": "a calculated one from the Alexandria database"}, "ground_state": {"method": "r²SCAN", "program": "dft", "energy_above_hull_meV_per_atom": 89, "band_gap_eV": 0.0, "band_gap_with_spin_orbit_eV": 0.0, "magnetic_order": "none"}, "notes_on_the_results": {"notes": ["HSE06 with spin–orbit coupling wasn't run, since so plain a metal would have no gap with it either."]}, "run_times": {"this_property": ["HSE06 single point with band energies (10 atoms, 147 k-points, bands at 10 k-points): 34 s on 16 vCPUs (AMD EPYC)."]}}